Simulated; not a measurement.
{"formula": "ZrCuGe2", "space_group": "P4/nmm", "property": "phonon spectrum", "method": {"name": "harmonic phonons by finite displacements in r²SCAN", "program": "The DFT code for the forces and phonopy 4.13 for the interpolation, with our own scripts for the force constants and sums", "known_error": "In our tests on crystals that r²SCAN makes metals without moments, the entropy at 298 K was typically 2% from the measured one and at worst 13% too low (13 crystals), the highest optical frequency at Γ, without any longitudinal shift, typically 4% and at worst 14% (14), and the zone's boundary wasn't tested."}, "notes": ["The force constants are from frozen waves at 7 distinct wavevectors, on a superlattice that is at least 10 Å across.", "The electrons are smeared by 0.15 eV, which weakens any anomaly that comes from the Fermi surface.", "The sums over the modes are given whether or not the crystal survives to each temperature, and leave out anharmonicity, thermal expansion and the electrons' part.", "The k-points can move a metal's low modes far: in our tests a denser mesh raised one by half in one metal, and made a large imaginary one real in another.", "An instability that the Fermi surface causes between the calculated wavevectors could be missed, as could a weak one to a uniform strain.", "The Debye temperature is that of a Debye spectrum with the same mean frequency, and can lie far from the usual one, which rests on the sound waves.", "The dispersion's lines are in the reciprocal axes of the conventional cell, and run from Γ up to the wave that doubles the primitive cell. A point with * is interpolated, which is least sure for the lowest branches, and can make a real mode imaginary."], "structure": {"origin_choice": 2, "cell": {"a": 3.788, "c": 9.2}, "sites": [["Zr", "2c", 0.25, 0.25, 0.2624], ["Cu", "2a", 0.75, 0.25, 0], ["Ge", "2b", 0.75, 0.25, 0.5], ["Ge", "2c", 0.25, 0.25, 0.8293]], "relaxed_in": "r²SCAN", "starting_structure": "a calculated one from the Materials Project"}, "values": {"has_imaginary_modes": false, "highest_frequency_cm-1": 260, "optical_frequencies_at_gamma_cm-1": [97, 97, 106, 106, 125, 153, 154, 154, 160, 160, 163, 167, 175, 175, 189, 195, 226, 237, 237, 246, 246], "frequencies_at_zone_boundary_cm-1": {"Z": [60, 60, 61, 61, 77, 87, 114, 114, 154, 156, 156, 166, 166, 166, 172, 172, 172, 179, 213, 218, 236, 236, 246, 246], "X": [90, 90, 123, 123, 132, 132, 145, 145, 149, 149, 176, 176, 186, 186, 190, 190, 200, 200, 205, 205, 220, 220, 237, 237], "R": [90, 90, 124, 124, 126, 126, 147, 147, 147, 147, 173, 173, 188, 188, 188, 188, 199, 199, 206, 206, 220, 220, 238, 238], "M": [98, 98, 106, 106, 114, 114, 135, 135, 144, 144, 147, 147, 157, 157, 171, 171, 213, 213, 220, 220, 227, 227, 259, 259], "A": [98, 98, 107, 107, 113, 113, 136, 136, 144, 144, 151, 151, 161, 161, 163, 163, 201, 201, 219, 219, 230, 230, 260, 260]}, "dispersion_cm-1": {"(ζ, 0, 0)": {"ζ = 0": [0, 0, 0, 97, 97, 106, 106, 125, 153, 154, 154, 160, 160, 163, 167, 175, 175, 189, 195, 226, 237, 237, 246, 246], "ζ = 1/8*": [38, 41, 58, 101, 102, 104, 112, 133, 144, 155, 157, 161, 164, 165, 174, 175, 175, 188, 197, 225, 234, 237, 243, 245], "ζ = 1/4*": [69, 78, 93, 100, 119, 121, 126, 142, 145, 154, 158, 162, 169, 174, 177, 180, 188, 189, 200, 220, 227, 237, 237, 243], "ζ = 3/8*": [85, 93, 106, 113, 131, 135, 143, 144, 151, 155, 163, 165, 179, 184, 184, 188, 194, 198, 205, 211, 220, 229, 237, 239], "ζ = 1/2": [90, 90, 123, 123, 132, 132, 145, 145, 149, 149, 176, 176, 186, 186, 190, 190, 200, 200, 205, 205, 220, 220, 237, 237]}, "(ζ, ζ, 0)": {"ζ = 0": [0, 0, 0, 97, 97, 106, 106, 125, 153, 154, 154, 160, 160, 163, 167, 175, 175, 189, 195, 226, 237, 237, 246, 246], "ζ = 1/8*": [46, 52, 83, 100, 104, 111, 111, 137, 145, 154, 158, 163, 163, 165, 173, 180, 182, 188, 198, 224, 228, 240, 243, 243], "ζ = 1/4*": [81, 85, 96, 105, 116, 125, 136, 138, 151, 154, 155, 166, 166, 170, 172, 190, 192, 198, 206, 219, 220, 237, 240, 248], "ζ = 3/8*": [96, 98, 100, 112, 122, 128, 134, 138, 139, 146, 148, 153, 156, 166, 171, 184, 202, 212, 214, 218, 227, 230, 252, 256], "ζ = 1/2": [98, 98, 106, 106, 114, 114, 135, 135, 144, 144, 147, 147, 157, 157, 171, 171, 213, 213, 220, 220, 227, 227, 259, 259]}, "(0, 0, ζ)": {"ζ = 0": [0, 0, 0, 97, 97, 106, 106, 125, 153, 154, 154, 160, 160, 163, 167, 175, 175, 189, 195, 226, 237, 237, 246, 246], "ζ = 1/8*": [16, 16, 22, 92, 92, 108, 108, 122, 153, 154, 154, 161, 161, 165, 167, 175, 175, 187, 198, 225, 237, 237, 246, 246], "ζ = 1/4*": [32, 32, 43, 83, 83, 111, 111, 112, 153, 155, 155, 163, 163, 167, 167, 174, 174, 184, 204, 223, 237, 237, 246, 246], "ζ = 3/8*": [47, 47, 63, 73, 73, 99, 113, 113, 154, 155, 155, 165, 165, 166, 170, 172, 172, 181, 209, 220, 236, 236, 246, 246], "ζ = 1/2": [60, 60, 61, 61, 77, 87, 114, 114, 154, 156, 156, 166, 166, 166, 172, 172, 172, 179, 213, 218, 236, 236, 246, 246]}}, "density_of_states": {"bin_width_cm-1": 20, "percent_of_modes": [0, 0, 1, 2, 8, 8, 12, 17, 15, 11, 10, 10, 7]}, "mean_frequency_cm-1": 165, "mean_frequency_by_element_cm-1": {"Zr": 169, "Cu": 158, "Ge": 167}, "debye_temperature_of_the_mean_frequency_K": 317, "widest_gap_cm-1": 0, "zero_point_energy_meV_per_atom": 30.7, "vibrational_free_energy_meV_per_atom": {"50 K": 30, "100 K": 27, "200 K": 10, "298 K": -19, "600 K": -150, "1000 K": -384}, "vibrational_entropy_J_per_K_mol_atoms": {"50 K": 2.3, "100 K": 10.0, "200 K": 23.4, "298 K": 32.6, "600 K": 49.5, "1000 K": 62.1}, "isochoric_heat_capacity_J_per_K_mol_atoms": {"50 K": 6.2, "100 K": 15.9, "200 K": 22.0, "298 K": 23.6, "600 K": 24.6, "1000 K": 24.8}, "isochoric_specific_heat_at_298_K_J_per_g_K": 0.314, "mean_on_site_force_constant_N_per_m": {"Zr": 163, "Cu": 102, "Ge": 130}, "rms_displacement_along_one_axis_at_298_K_Å": {"Zr": 0.064, "Cu": 0.083, "Ge": 0.075}, "rms_displacement_along_one_axis_at_0_K_Å": {"Zr": 0.035, "Cu": 0.043, "Ge": 0.04}, "rms_displacement_by_axis_at_298_K_Å": {"Zr": {"c": 0.064, "perpendicular to c": 0.064}, "Cu": {"c": 0.084, "perpendicular to c": 0.082}, "Ge": {"c": 0.082, "perpendicular to c": 0.071}}}, "ground_state": {"method": "r²SCAN", "program": "dft", "energy_above_hull_meV_per_atom": 0, "magnetic_order": "none"}, "notes_on_the_results": {"notes": ["The zone's boundary is listed only where a wave doubles the cell. The softest mode there has 71% of its kinetic energy on Ge and 27% on Zr, and moves the atoms mostly perpendicular to c. Ge moves furthest.", "The spectrum has no gap wider than 6 cm⁻¹."]}, "run_times": {"this_property": ["r²SCAN single point (8 atoms, 1,024 k-points): 79 s on 4 vCPUs (Intel Xeon).", "r²SCAN single point, 30 runs: from 32 s (8 atoms, 1,024 k-points) to 2.9 min (32 atoms, 256 k-points) on 16 vCPUs, summing to 41 min.", "phonopy, phonon spectrum and thermal properties from given force constants (8 atoms): 1 s on 4 vCPUs (Intel Xeon).", "phonopy, phonon density of states from given force constants (8 atoms): 1 s on 4 vCPUs (Intel Xeon).", "phonopy, phonon dispersion from given force constants (8 atoms): 1 s on 4 vCPUs (Intel Xeon).", "Together these used 11 vCPU-hours."]}}